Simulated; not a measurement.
{"fragment": "CCHCHC", "formula": "C4H2", "face": "Ni₂Al₃(10-11)", "about": "Part of a network of reactions for the thermal atomic layer deposition of Ni2Al3 on itself. The slab was cut from the crystal at rev-vdW-DF2's lattice (a = 4.023, c = 4.895 Å), and is 8.5 Å thick, with its lowest 56% of atoms held and Al outermost. In rev-vdW-DF2 it had the lowest surface energy of 27 endings of 9 low-index faces that aren't polar, each in its smallest cell, at chemical potentials midway between those of the film's equilibria with its two neighbouring solids. In rev-vdW-DF2's tests of this slab with Cl, CO and an adatom, a finer k-mesh than the energies' moved an energy of adsorption by up to 0.01 eV (0.9%), a wider cell (where the site was the same) by 0.01 eV (0.9%), and more held layers by 0.04 eV (2.9%), where the percentages are of those energies' mean size.", "method": "Plane-wave PAW DFT. rev-vdW-DF2 made the structures and vibrations, from starts that learned potentials proposed, and r²SCAN+rVV10, optB88-vdW and RPBE are single points on those structures. optB88-vdW is close kin to rev-vdW-DF2, so their agreement shows little, and RPBE has no dispersion, so it binds large fragments too weakly. A star marks what is adsorbed. Each fragment is alone in its cell on a clean face, where a film that grows is crowded and rough. Energies are electronic, with no zero-point energy unless they say so. The slab is Al60Ni30, with its lowest 50 atoms held, in a cell of 1.21 nm² by 25 Å, with a dipole correction. Its k-mesh is 2×2 shifted for structures and 3×3 for energies, which are extrapolated from a Gaussian smearing of 0.2 eV. Each energy had a search for lower electronic states. rev-vdW-DF2's also tested for a magnet, and the other methods have spin only where it found one. Free molecules and solids were relaxed in rev-vdW-DF2 too, in cells and meshes of their own, and each method has one cutoff for them and the slab. Atoms count as bonded within 1.22 times the sum of their covalent radii plus 0.1 Å, and hollows of different stacking aren't told apart. Wavenumbers are with the slab held still, so by the reduced mass the stretch of a bond to one of its atoms is too low, by up to about half where that atom is much the lighter.", "search": "The learned potential PET-MAD relaxed 112 starts, which were made by docking it at random sites. It then tried 64 changes to the lowest. Another learned potential relaxed 144 more starts. DFT relaxed 3 of the proposed structures.", "known_errors": ["Against 9 binding energies of H, O and small molecules on Ru, Rh and Ir, derived from measurements, the mean absolute error was 0.33 eV (29% of the mean size) in rev-vdW-DF2, 0.49 (43%) in r²SCAN+rVV10, 0.33 (29%) in optB88-vdW and 0.29 (25%) in RPBE. In rev-vdW-DF2, all of them were too strong. RPBE's error is mostly that of NH₃ and two alkanes, which it binds too weakly or not at all. In rev-vdW-DF2, 7 differences between them of over 0.2 eV (0.61 on average) were 25% off, and 100% had the right sign. So rev-vdW-DF2 missed our pass mark (0.2 eV and 25%, with differences under 50% off and 85% right in sign). Trends between faces are barely tested. No measured case had a halogen, a precursor or a large ligand, or was on Mo or a compound.", "A random 75 early fragments were searched again, about three times as hard and from another seed. In rev-vdW-DF2 that found a state over 0.1 eV lower (3% of a mean formation energy) in 6 of them, by at most 0.8 eV. The larger ones among them had had about 50 to 65 starts on PET-MAD, where later ones have 112."], "first_starts_that_became_something_else_on_PET-MAD": {"cyclo[CCCHCH]*": 7, "cyclo[CCH(C)CH]*": 5, "CCHCC* + H*": 2, "CHCCHC*": 1}, "formation_energy_eV": {"reaction": "4 CH4(g) → CCHCHC* + 7 H2(g)", "rev-vdW-DF2": 4.56, "r²SCAN+rVV10": 4.98, "optB88-vdW": 4.49, "RPBE": 5.69, "range": "1.20 eV, 24% of their mean size (0.49 eV without RPBE)", "signs": "agree"}, "in_rev-vdW-DF2": {"bonded": "C to 4 Al; C to 1 Al (×2); C to 4 Al and 1 Ni", "bonds_to_the_slab_Å": {"C1–Al(s)": [2.01, 2.1, 2.1, 2.11], "C2–Al(s)": [2.27], "C4–Al(s)": [2.38], "C6–Al(s)": [1.96, 2.13, 2.3, 2.41], "C6–Ni(s)": [2.25]}, "own_bonds_Å": {"C1–C2": 1.48, "C2–H3": 1.1, "C2–C4": 1.4, "C4–H5": 1.1, "C4–C6": 1.47}, "bader_charge_e": -4.21, "bader_charges_e": {"C1": -2.12, "C2": -0.2, "H3": 0.03, "C4": -0.15, "H5": 0.03, "C6": -1.81}, "work_function_eV": {"clean": 3.87, "with_it": 3.77}, "d_band_centre_of_the_bonded_atoms_when_clean_eV": -2.25, "largest_move_of_a_slab_atom_Å": 0.32, "wavenumbers_cm-1": "181 229 270 300 345 390 508 522 769 780 877 1010 1063 1174 1316 1367 3004 3022", "poses_and_their_eV_above_it_on_the_structures_mesh": [["C to 4 Al; C to 1 Al (×2); C to 4 Al and 1 Ni", 0.0], ["C to 4 Al and 1 Ni; C to 1 Al (×2); C to 4 Al", 0.0], ["C to 4 Al (×2)", 0.19]], "structure_Å": "C1 0.00 0.00 0.83; C2 0.28 0.86 2.00; H3 0.87 0.50 2.85; C4 -0.11 2.20 2.01; H5 0.17 2.80 2.89; C6 -0.80 2.89 0.91; Al(s) 1.64 -1.00 -0.04; Al(s) -1.61 0.99 -0.09; Al(s) 1.05 1.63 0.01; Al(s) -0.93 -1.61 0.06; Ni(s) -0.59 2.80 -1.33; Al(s) -2.40 3.74 0.16; Al(s) 0.33 4.51 0.11"}, "run_times": ["a search for a fragment's poses with the learned potential PET-MAD (96 atoms): 937 s on 16 vCPUs (Intel Xeon).", "relaxations with a learned potential, and not DFT (96 atoms): 20 s on one shared H100.", "rev-vdW-DF2 relaxation of a slab, 4 runs (90 to 96 atoms): 31 to 372 s each on 16 vCPUs (AMD EPYC, Intel Xeon).", "rev-vdW-DF2 single point on a slab, with a search for lower electronic states, 3 runs (90 to 96 atoms): 43 to 650 s each on 16 vCPUs (AMD EPYC, Intel Xeon).", "r²SCAN+rVV10 single point on a slab, with a search for lower electronic states, 2 runs (90 to 96 atoms): 135 to 190 s each on 16 vCPUs (AMD EPYC).", "optB88-vdW single point on a slab, with a search for lower electronic states, 2 runs (90 to 96 atoms): 32 to 44 s each on 16 vCPUs (AMD EPYC).", "RPBE single point on a slab, with a search for lower electronic states, 2 runs (90 to 96 atoms): 42 to 47 s each on 16 vCPUs (AMD EPYC).", "rev-vdW-DF2 force constants of an adsorbate by finite differences in the DFT code (96 atoms): 645 s on 16 vCPUs (AMD EPYC)."]}